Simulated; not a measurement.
{"formula": "Cr3SeI4Cl3", "space_group": "P3m1", "property": "Bader charges", "method": {"name": "r²SCAN+U+rVV10 (U = 1 eV on Cr), with Bader's analysis of the density", "program": "our DFT code", "known_error": "In our tests on over 100 crystals, our DFT code's and VASP's mean charges of an element differed by 0.01 e in the median, and by about 0.3 e at most, in perchlorates, where our DFT code's match a calculation with all the electrons."}, "notes": ["A Bader charge is not an oxidation state: in a salt it's usually smaller, and in an alloy it also counts how the atoms share the space.", "Our own script averages the atoms' charges, and gives any maximum of the density on a bond between two like atoms of a non-metal or metalloid to those atoms.", "The values leave out spin–orbit coupling.", "The remaining notes are on the crystal's structure and ground state.", "In our tests on five chlorides and bromides, the gap in r²SCAN with a U was up to 1.5 eV too narrow.", "With spin–orbit coupling a gap in r²SCAN+U+rVV10 is usually too narrow, so it needn't be nearer the real one than the gap without.", "r²SCAN+U+rVV10 can choose the wrong magnetic order, or give one to a crystal that really has none."], "values": {"mean_charges_e": {"Cr": 1.37, "Se": -0.66, "I": -0.4, "Cl": -0.62}, "mean_basin_volumes_Å3": {"Cr": 10.7, "Se": 31.5, "I": 39.5, "Cl": 30.0}}, "structure": {"cell": {"a": 7.551, "c": 6.35}, "sites": [["Cr", "3d", 0.1547, 0.8453, 0], ["Se", "1a", 0, 0, 0.2299], ["I", "1b", "1/3", "2/3", 0.7484], ["I", "3d", 0.5012, 0.4988, 0.2384], ["Cl", "3d", 0.8506, 0.1494, 0.7917]], "relaxed_in": "r²SCAN+U+rVV10 (U = 1 eV on Cr)", "starting_structure": "a calculated one, made by putting other elements into a structure from the Materials Project or the Crystallography Open Database and relaxing it with the learned potential PET-OMat"}, "ground_state": {"method": "r²SCAN+U+rVV10", "program": "our DFT code", "energy_above_hull_meV_per_atom": 41, "magnetic_order": "ferromagnetic"}, "run_times": {"this_property": ["Our DFT code, r²SCAN+U+rVV10 single point with Bader charges (11 atoms, 150 k-points, spin-polarised): 43 s on 16 vCPUs (Intel Xeon)."]}}